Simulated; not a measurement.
{"property": "hyperfine couplings of a paramagnetic defect, as ESR and ENDOR would see them", "host": "bixbyite In₂O₃", "formula": "In2O3", "defect": "As on a site of O", "symbol": "As_O", "charge": 2, "spin_S": "1/2", "method": "Every coupling is calculated by DFT, and not measured, in the plane-wave PAW program VASP 6.6.1 (a patched build), with the tensors as in Szász, Hornos, Marsman and Gali (Phys. Rev. B 88, 075202). Each is under its method's name: the screened hybrid HSE06; DD-PBE0, an unscreened hybrid with a share of 1/ε∞ = 0.232 of exact exchange (with ε∞ from r²SCAN in our DFT code); the meta-GGA r²SCAN; or the GGA PBEsol. With less exact exchange a trapped carrier tends to spread further. The cell has 160 sites, on r²SCAN's lattice from our DFT code, with one mean-value k-point, a cutoff of 400 eV and the PAW files As_GW, In_d and O. The starting structure and the spin came from an earlier search over sites, shapes and spins, in r²SCAN and HSE06 in our DFT code. HSE06 relaxed it at that spin, aiming at forces under 0.05 eV/Å. Each method was then made self-consistent at that one structure and spin, from HSE06's orbitals. To show the one k-point's error, which is probably smaller in the hybrids, PBEsol was also run on a 2×2×2 Monkhorst–Pack mesh. The contact term includes VASP's perturbative term for the core's polarisation at O, which VASP finds with a GGA's potential in every method. It leaves out the frozen core's polarisation at As and In. The calculation is scalar-relativistic, with no spin–orbit coupling, and so has no g shift and no orbital term. It has no vibrations either. Nuclear spins, moments and abundances are from EasySpin's table, after Stone (IAEA INDC(NDS)-0658 and 0650).", "lab_check": "For nuclei other than transition-metal guests' own, the method passed its check against 73 measured couplings of 45 centres: HSE06's median error in a coupling's size was 7%, with 65 within 30%. DD-PBE0's was 7%, r²SCAN's 10% and PBEsol's 19%. HSE06's median error in 16 measured quadrupole couplings' sizes was 8%, and 58 of 71 centres had the point group of their source's model. Signs weren't checked, and many of the measured values were read from abstracts or from others' tables. Another 8 measured centres have no finished calculation.", "known_error": "In tests in HSE06 on a few centres, the largest coupling of the atom with the most spin changed by up to 7% in a cell twice as large (5 centres, in SiC, AlN, Si₃N₄ and HfO₂), by up to 3% with a higher cutoff and finer grids (9 centres), and by under 1% when relaxed further (10). In the first two of those tests, weaker couplings changed by up to 11% and 6%. All of those were at the Γ point. For five more centres in smaller cells of InGaZnO₄, In₂O₃ and ZnO, three of them at a mean-value point, the higher cutoff and finer grids changed none by over 4%. In narrower gaps the spin reaches further, and the errors are larger: for Se⁺ in Si, in PBEsol, 512 sites on a mesh changed the nearest Si's coupling by about 20%, and a weaker one by over a factor of two. Each PAW file was tested on a few small radicals or free ions, against all-electron X2C in PySCF in the same functional, with the coupling's operator by our own code. Each isotope below has VASP's error in a for the worst test with s-like spin, and for the worst with pure p or d spin, whose a comes from polarisation alone, where there was such a test. Those errors are percentages of the all-electron HSE06 value, and a positive one lies on the side away from zero. With p or d spin, much of r²SCAN's and PBEsol's difference from HSE06 in a is this error in the core's treatment, so b and the atoms' spins compare the functionals more fairly. The field gradients weren't tested in that way. Quadrupole couplings of B, Zn, Ga, Ge and In may be somewhat off. Searching 47 defects again, with three times the random moves, found a state that was over 0.1 eV lower at 5 of their 154 stable charges (3%), all in oxides.", "definitions": "Couplings are for H = S·A·I, with the state's whole spin S, and include the sign of the isotope's magnetic moment. The isotropic part a is the contact term. The axial part b is half of the dipolar principal value of largest size, so an axial tensor has a + 2b along its axis and a − b across it. At g = 2, 28.0 MHz splits a line by 1 mT. Vzz is the electric field gradient's principal value of largest size, and η is |Vxx − Vyy|/|Vzz|. In the methods other than HSE06, b and Vzz are from the principal values whose axes lie nearest to HSE06's. An atom's spin is the net spin, in electrons, of all the space that is nearer to it than to any other atom, so a vacancy's is shared among its neighbours. The parts by angular momentum are those within its PAW sphere, which misses much of a diffuse orbital and can take in some of a neighbour's. Places are in Å from the defect's middle. They and the axes are in the Cartesian frame of the primitive cell below. A small v is a vacancy.", "notes": ["In the search this charge was never the lowest, at any Fermi level in the gap, so it would be seen only out of equilibrium, as after light or irradiation."], "structure_in_HSE06": {"in_words": "One As lies between the sites, with 1 O at 1.79 Å and 3 In at 2.43 to 2.76 Å. A 4-fold site of O is empty, 1.03 Å from the As. Of the host's other atoms, these have drawn apart: O–In from 2.14 to 2.85 Å.", "atoms_as_element_x_y_z_spin": ["As -0.39 -0.08 0.33 0.60", "O -1.70 -0.19 1.54 0.08", "In 1.91 -1.43 0.68 0.03", "In 1.91 1.38 -1.63 0.00", "In -0.71 2.31 0.60 0.00", "In -0.48 -1.47 -2.05 0.04", "O 0.79 0.13 -2.88 0.02", "O 3.02 -0.27 -0.77 0.01", "O 0.83 -2.72 -0.73 0.01", "O -1.96 -2.32 -0.78 0.06", "O 0.58 2.98 -0.91 0.00", "O 0.49 -2.35 2.11 0.03"]}, "spin_on_all_atoms_by_element": {"HSE06": {"As": 0.6, "In": 0.08, "O": 0.32}, "DD-PBE0": {"As": 0.59, "In": 0.08, "O": 0.32}, "r²SCAN": {"As": 0.56, "In": 0.08, "O": 0.36}, "PBEsol": {"As": 0.52, "In": 0.09, "O": 0.39}, "PBEsol on the mesh": {"As": 0.52, "In": 0.09, "O": 0.39}}, "isotopes": {"⁷⁵As": {"I": "3/2", "γ/2π_MHz/T": 7.315, "Q_barn": 0.314, "natural_abundance_percent": 100.0, "tests_on_radicals": {"with s-like spin": {"all_electron_a_in_HSE06_MHz": 1127, "VASP's_error_percent": {"HSE06": 2, "r²SCAN": -3, "PBEsol": 3}}, "with pure p spin": {"all_electron_a_in_HSE06_MHz": -25.0, "VASP's_error_percent": {"HSE06": 43, "r²SCAN": 218, "PBEsol": -30}}, "VASP's_error_in_b_in_HSE06_percent": 1}}, "¹¹⁵In": {"I": "9/2", "γ/2π_MHz/T": 9.386, "Q_barn": 0.77, "natural_abundance_percent": 95.71, "tests_on_radicals": {"with s-like spin": {"all_electron_a_in_HSE06_MHz": 3007, "VASP's_error_percent": {"HSE06": -3, "r²SCAN": 0, "PBEsol": 1}}, "with pure p spin": {"all_electron_a_in_HSE06_MHz": -489, "VASP's_error_percent": {"HSE06": -3, "r²SCAN": 2, "PBEsol": -2}}, "VASP's_error_in_b_in_HSE06_percent": 0}}, "¹⁷O": {"I": "5/2", "γ/2π_MHz/T": -5.774, "Q_barn": -0.0256, "natural_abundance_percent": 0.038, "tests_on_radicals": {"with s-like spin": {"all_electron_a_in_HSE06_MHz": -275, "VASP's_error_percent": {"HSE06": 3, "r²SCAN": 15, "PBEsol": 6}}, "with pure p spin": {"all_electron_a_in_HSE06_MHz": -58.8, "VASP's_error_percent": {"HSE06": 5, "r²SCAN": 69, "PBEsol": 19}}, "VASP's_error_in_b_in_HSE06_percent": 2}}}, "about_the_shells": "No symmetry was imposed on the runs. The approximate point group has those of the crystal's operations that keep the nearby atoms within 0.07 Å (0.2 Å in a flexible network, if its bonds match), and the main spins and their couplings within 15%, in HSE06 or on a mesh if one was run. Spins and tensors are averaged over it, since the supercell and its k-point often have less symmetry than the defect. Where they split like nuclei by more than that, the group found is too low. A shell is the nuclei of one element that lie about as far from the defect's middle and whose principal values match within about 5% of the largest, by symmetry or by chance. Its values are their mean, and its place, neighbours and axis are those of one of them. Only the defect's own atoms, those with the most spin and the most strongly coupled are given, and none that lies nearly as close to the defect's image in the next cell. The values are for one frozen structure, whose spin can be gathered on fewer atoms than ESR finds. A real centre that hops or tunnels between like distortions shows their average, and one on another of the host's sites may differ.", "approximate_point_group": "C1", "shells": [{"nucleus": "⁷⁵As", "count": 1, "role": "the defect's own and the one with the most spin in HSE06", "place_Å": "-0.39 -0.08 0.33", "neighbours": "1 O at 1.79 Å and 3 In at 2.43 to 2.76 Å", "spin_on_each_atom": {"HSE06": 0.598, "DD-PBE0": 0.593, "r²SCAN": 0.563, "PBEsol": 0.517, "PBEsol on the mesh": 0.516}, "spin_in_its_sphere_in_HSE06": {"s": 0.004, "p": 0.319, "d": 0.004}, "isotropic_a_MHz": {"HSE06": -39.9, "DD-PBE0": -53.5, "r²SCAN": 3.04, "PBEsol": -20.6, "PBEsol on the mesh": -20.3}, "axial_b_MHz": {"HSE06": 225, "DD-PBE0": 224, "r²SCAN": 218, "PBEsol": 195, "PBEsol on the mesh": 195}, "principal_values_in_HSE06_MHz": [411, -271, -260], "axis_of_b_in_HSE06": "0.65 0.17 0.74", "quadrupole_coupling_eQVzz/h_MHz": {"HSE06": -305, "DD-PBE0": -304, "r²SCAN": -295, "PBEsol": -265, "PBEsol on the mesh": -267}, "η_in_HSE06": 0.37}, {"nucleus": "¹¹⁵In", "count": 1, "place_Å": "-0.71 2.31 0.60", "from_the_nearest_atom_with_the_most_spin_Å": 2.43, "neighbours": "4 O at 2.06 to 2.17 Å and 1 As at 2.43 Å", "spin_on_each_atom": {"HSE06": 0.004, "DD-PBE0": 0.005, "r²SCAN": 0.005, "PBEsol": 0.008, "PBEsol on the mesh": 0.007}, "spin_in_its_sphere_in_HSE06": {"s": -0.004, "p": -0.002, "d": 0.003}, "isotropic_a_MHz": {"HSE06": -110, "DD-PBE0": -105, "r²SCAN": -93.4, "PBEsol": -78.6, "PBEsol on the mesh": -81.7}, "axial_b_MHz": {"HSE06": 3.85, "DD-PBE0": 3.85, "r²SCAN": 3.97, "PBEsol": 4.01, "PBEsol on the mesh": 3.63}, "principal_values_in_HSE06_MHz": [-117, -110, -102], "quadrupole_coupling_eQVzz/h_MHz": {"HSE06": -182, "DD-PBE0": -181, "r²SCAN": -175, "PBEsol": -171, "PBEsol on the mesh": -169}, "η_in_HSE06": 0.21}, {"nucleus": "¹¹⁵In", "count": 1, "place_Å": "1.91 -1.43 0.68", "from_the_nearest_atom_with_the_most_spin_Å": 2.7, "neighbours": "5 O at 2.08 to 2.22 Å and 1 As at 2.70 Å", "spin_on_each_atom": {"HSE06": 0.031, "DD-PBE0": 0.031, "r²SCAN": 0.027, "PBEsol": 0.028, "PBEsol on the mesh": 0.029}, "spin_in_its_sphere_in_HSE06": {"s": 0.002, "p": 0.008, "d": 0.008}, "isotropic_a_MHz": {"HSE06": 36.9, "DD-PBE0": 37.3, "r²SCAN": 17.8, "PBEsol": 53.8, "PBEsol on the mesh": 55.3}, "axial_b_MHz": {"HSE06": 14.9, "DD-PBE0": 14.9, "r²SCAN": 12.7, "PBEsol": 12.3, "PBEsol on the mesh": 12.7}, "principal_values_in_HSE06_MHz": [66.6, 23.1, 20.9], "axis_of_b_in_HSE06": "0.75 -0.66 0.06", "quadrupole_coupling_eQVzz/h_MHz": {"HSE06": 142, "DD-PBE0": 142, "r²SCAN": 133, "PBEsol": 134, "PBEsol on the mesh": 135}, "η_in_HSE06": 0.44}, {"nucleus": "¹⁷O", "count": 1, "place_Å": "-1.70 -0.19 1.54", "from_the_nearest_atom_with_the_most_spin_Å": 1.79, "neighbours": "1 As at 1.79 Å and 2 In at 2.23 to 2.24 Å", "spin_on_each_atom": {"HSE06": 0.079, "DD-PBE0": 0.08, "r²SCAN": 0.085, "PBEsol": 0.083, "PBEsol on the mesh": 0.083}, "spin_in_its_sphere_in_HSE06": {"s": 0.002, "p": 0.064}, "isotropic_a_MHz": {"HSE06": -9.1, "DD-PBE0": -8.64, "r²SCAN": -15.8, "PBEsol": -5.1, "PBEsol on the mesh": -5.03}, "core's_part_of_a_in_HSE06_MHz": 11.2, "axial_b_MHz": {"HSE06": -15.0, "DD-PBE0": -15.1, "r²SCAN": -14.9, "PBEsol": -14.3, "PBEsol on the mesh": -14.4}, "principal_values_in_HSE06_MHz": [-39.1, 7.26, 4.59], "axis_of_b_in_HSE06": "0.65 0.22 0.73", "quadrupole_coupling_eQVzz/h_MHz": {"HSE06": -7.03, "DD-PBE0": -6.99, "r²SCAN": -6.97, "PBEsol": -6.38, "PBEsol on the mesh": -6.37}, "η_in_HSE06": 0.78}, {"nucleus": "¹⁷O", "count": 1, "place_Å": "-1.96 -2.32 -0.78", "from_the_nearest_atom_with_the_most_spin_Å": 2.95, "neighbours": "4 In at 2.12 to 2.25 Å", "spin_on_each_atom": {"HSE06": 0.056, "DD-PBE0": 0.056, "r²SCAN": 0.061, "PBEsol": 0.062, "PBEsol on the mesh": 0.061}, "spin_in_its_sphere_in_HSE06": {"s": 0.002, "p": 0.045}, "isotropic_a_MHz": {"HSE06": -17.6, "DD-PBE0": -17.3, "r²SCAN": -19.4, "PBEsol": -12.9, "PBEsol on the mesh": -13.1}, "core's_part_of_a_in_HSE06_MHz": 7.46, "axial_b_MHz": {"HSE06": -9.06, "DD-PBE0": -9.1, "r²SCAN": -9.9, "PBEsol": -9.52, "PBEsol on the mesh": -9.3}, "principal_values_in_HSE06_MHz": [-35.7, -8.66, -8.43], "axis_of_b_in_HSE06": "0.59 0.80 -0.11", "quadrupole_coupling_eQVzz/h_MHz": {"HSE06": 2.04, "DD-PBE0": 2.03, "r²SCAN": 1.98, "PBEsol": 1.99, "PBEsol on the mesh": 1.99}, "η_in_HSE06": 0.56}, {"nucleus": "¹¹⁵In", "count": 1, "place_Å": "-0.48 -1.47 -2.05", "from_the_nearest_atom_with_the_most_spin_Å": 2.76, "neighbours": "5 O at 2.09 to 2.24 Å and 1 As at 2.76 Å", "spin_on_each_atom": {"HSE06": 0.042, "DD-PBE0": 0.042, "r²SCAN": 0.039, "PBEsol": 0.042, "PBEsol on the mesh": 0.041}, "spin_in_its_sphere_in_HSE06": {"p": 0.01, "d": 0.012}, "isotropic_a_MHz": {"HSE06": -9.96, "DD-PBE0": -9.26, "r²SCAN": -30.2, "PBEsol": 37.2, "PBEsol on the mesh": 41.7}, "axial_b_MHz": {"HSE06": 19.4, "DD-PBE0": 19.4, "r²SCAN": 18.0, "PBEsol": 17.8, "PBEsol on the mesh": 17.4}, "principal_values_in_HSE06_MHz": [-30.8, 28.7, -27.9], "axis_of_b_in_HSE06": "0.08 0.66 0.75", "quadrupole_coupling_eQVzz/h_MHz": {"HSE06": 227, "DD-PBE0": 226, "r²SCAN": 213, "PBEsol": 213, "PBEsol on the mesh": 213}, "η_in_HSE06": 0.21}, {"nucleus": "¹¹⁵In", "count": 1, "place_Å": "-3.36 -1.41 0.67", "from_the_nearest_atom_with_the_most_spin_Å": 3.27, "neighbours": "6 O at 2.10 to 2.24 Å", "spin_on_each_atom": {"HSE06": 0.001, "DD-PBE0": 0.002, "r²SCAN": 0.002, "PBEsol": 0.003, "PBEsol on the mesh": 0.003}, "spin_in_its_sphere_in_HSE06": {"s": 0.001, "d": 0.001}, "isotropic_a_MHz": {"HSE06": 19.5, "DD-PBE0": 20.7, "r²SCAN": 29.1, "PBEsol": 42.5, "PBEsol on the mesh": 38.0}, "axial_b_MHz": {"HSE06": 1.93, "DD-PBE0": 2.0, "r²SCAN": 2.3, "PBEsol": 2.76, "PBEsol on the mesh": 2.72}, "principal_values_in_HSE06_MHz": [23.3, 18.0, 17.1], "axis_of_b_in_HSE06": "0.68 0.53 0.50", "quadrupole_coupling_eQVzz/h_MHz": {"HSE06": 175, "DD-PBE0": 174, "r²SCAN": 165, "PBEsol": 169, "PBEsol on the mesh": 169}, "η_in_HSE06": 0.1}, {"nucleus": "¹⁷O", "count": 1, "place_Å": "2.75 0.13 1.98", "from_the_nearest_atom_with_the_most_spin_Å": 3.56, "neighbours": "4 In at 2.14 to 2.24 Å", "spin_on_each_atom": {"HSE06": 0.037, "DD-PBE0": 0.037, "r²SCAN": 0.04, "PBEsol": 0.042, "PBEsol on the mesh": 0.042}, "spin_in_its_sphere_in_HSE06": {"s": 0.002, "p": 0.028}, "isotropic_a_MHz": {"HSE06": -12.2, "DD-PBE0": -12.0, "r²SCAN": -12.7, "PBEsol": -10.2, "PBEsol on the mesh": -10.4}, "core's_part_of_a_in_HSE06_MHz": 4.59, "axial_b_MHz": {"HSE06": -5.54, "DD-PBE0": -5.58, "r²SCAN": -6.1, "PBEsol": -5.93, "PBEsol on the mesh": -5.92}, "principal_values_in_HSE06_MHz": [-23.2, -6.67, -6.58], "axis_of_b_in_HSE06": "0.85 0.17 0.50", "quadrupole_coupling_eQVzz/h_MHz": {"HSE06": 1.63, "DD-PBE0": 1.62, "r²SCAN": 1.54, "PBEsol": 1.48, "PBEsol on the mesh": 1.51}, "η_in_HSE06": 0.47}], "agreement_between_methods": {"about": "Each is against HSE06. The overlap is 1 − Σ|s − s′|/Σ(|s| + |s′|) over all atoms, and is 1 where their spins are the same. The counts and the mean are over the shells above that have a principal value of 5 MHz or more in HSE06, and the mean is of the changes' sizes, in the principal value whose axis lies nearest to that of HSE06's largest. DD-PBE0 has nearly HSE06's share of exact exchange in this host, so their agreement is little test.", "DD-PBE0": {"overlap_of_the_atoms'_spins": 1.0, "shells_with_the_same_sign_of_a": "8 of 8", "same_strongest_shell": true, "mean_change_in_the_largest_principal_value_percent": 2}, "r²SCAN": {"overlap_of_the_atoms'_spins": 0.96, "shells_with_the_same_sign_of_a": "7 of 8", "same_strongest_shell": true, "mean_change_in_the_largest_principal_value_percent": 24}, "PBEsol": {"overlap_of_the_atoms'_spins": 0.92, "shells_with_the_same_sign_of_a": "7 of 8", "same_strongest_shell": true, "mean_change_in_the_largest_principal_value_percent": 43}}, "host_crystal": {"space_group": "Ia-3", "primitive_cell_Å": ["5.0785 5.0785 5.0785", "5.0785 -5.0785 -5.0785", "-5.0785 5.0785 -5.0785"], "supercell_matrix": [[-1, 1, 0], [-1, -1, -2], [-1, -2, -1]], "nearest_image_Å": 14.4}, "run_times": ["a rough start in PBEsol or PBEsol+U, an HSE06 relaxation, and the couplings in HSE06 and then in the three other methods, and in PBEsol on a mesh, in VASP (160 atoms): 14,291 s on 32 vCPUs (AMD EPYC)."]}